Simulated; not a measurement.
{"formula": "Ni7Ge", "space_group": "Fm-3m", "property": "magnetocrystalline anisotropy and orbital moments", "method": {"name": "r²SCAN with spin–orbit coupling, by second variation with a local stand-in for r²SCAN's exchange–correlation kernel in the spins' response", "program": "dft", "known_error": "We haven't tested its orbital moments against measurements."}, "notes": ["Orbital moments are means over a site's atoms, within atomic spheres, in second variation, and positive where parallel to the atom's spin.", "The finest k-mesh has 432 points, with 59 empty bands and a smearing of 0.1 eV.", "An element's sites are numbered as they come in the structure.", "The remaining notes are on the crystal's structure and ground state.", "r²SCAN can give a metal moments that are too large, or that the real one lacks, and can choose the wrong order."], "values": {"anisotropy_constant_MJ_per_m3": null, "spin_magnetisation_T": 0.51, "orbital_moments_μB": {"spins along a": {"Ni1": 0.059, "Ni2": 0.031}}}, "structure": {"cell": {"a": 7.02}, "sites": [["Ni", "4a", 0, 0, 0], ["Ni", "24d", 0, 0.25, 0.25], ["Ge", "4b", 0.5, 0.5, 0.5]], "relaxed_in": "r²SCAN", "starting_structure": "a calculated one from the Alexandria database"}, "ground_state": {"method": "r²SCAN", "program": "dft", "energy_above_hull_meV_per_atom": 21, "magnetic_order": "ferromagnetic"}, "notes_on_the_results": {"notes": ["Spin–orbit coupling is added to the collinear state by second variation. In r²SCAN the spin moments within atomic spheres are Ni1 0.87, Ni2 0.55 μB.", "The crystal and its order are cubic, so to second order in the coupling no direction is favoured. The fourth-order constant that is left isn't calculated. In a metal it is usually some hundredths of a MJ/m³, but can be much more where an atom has a large orbital moment."]}, "run_times": {"this_property": ["r²SCAN single point with force-theorem magnetic anisotropy (8 atoms, 432 k-points, spin-polarised): 42 s on 4 vCPUs (AMD EPYC)."]}}